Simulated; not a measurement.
{"material": "amorphous Hf₅₃La₂₆Al₁₄Lu₇ oxide", "family": "amorphous high-κ oxides", "design": {"base": "Hf", "second": "Lu", "second_percent": 7, "third": "Al", "third_percent": 14, "fourth": "La", "fourth_percent": 26, "nitrogen": 0}, "nominal_atomic_percent": {"Al": 5.06, "Hf": 19.17, "La": 9.4, "Lu": 2.53, "O": 63.83}, "method": "One cell of this glass, which learned potentials quenched from the melt and DFT then relaxed. One cell's values scatter about the glass's. Springs kept the hot anions from pairing. So fast a quench leaves more disorder than a real glass has, and the composition may really crystallise or unmix. VASP then calculated the cells in r²SCAN+rVV10 at one k-point, without spin. A cell counts as relaxed if no force is over 0.15 eV/Å. A learned potential proposes how the ions follow a strain or a field, and directions in which it slides are pinned. That can leave one cell's modulus a fifth too high. The moduli are Voigt's averages, an upper bound. Neighbours are counted within 1.32 times the cation's usual distance to its three nearest anions, and their means are over the cations. The mean bond length averages each kind of bond's median. The formation energy is from the elements' crystals and molecules, whose runs had their own cutoff and k-meshes, with no correction. The electrons' responses are plain r²SCAN's. The spectrum is of independent electrons on a finer mesh, with the empty bands raised by HSE06's shift. Tauc's line is fitted where α is 30,000 to 200,000 per cm, and no gap is given where it ends well below the cells' lowest transitions. The index is at 633 nm, from ε∞ in a finite field, with that spectrum's dispersion.", "check_against_measurements": {"summary": "Against measurements on dense films and bulk glasses of oxides and oxynitrides, this method's mean error, and its root-mean-square error in a change, were: density 1% low and 5% (45 cases); Young's modulus 18% low and 21% (29 cases); index 1% high and 3% (34 cases); dielectric constant κ 3% low and 37% (76 cases); Tauc gap 13% low and 23% (31 cases, and 1 with no value). Over amorphous materials of all sorts, they were 1% high and 2% for 50 bond lengths, and 1% high and 13% for 53 coordination numbers. No formation energy or thermal conductivity was compared.", "properties": {"density": {"bar": "met", "least_change_taken_as_resolved": "12%"}, "Young's modulus": {"bar": "missed, with an error in a change of 21% (23% among films), against a bar of 11% and 64% for predicting no change", "least_change_taken_as_resolved": "26%"}, "refractive index": {"bar": "missed, with an error in a change of 4.1% among films, against a bar of 3.5% and 19% for predicting no change", "least_change_taken_as_resolved": "7%"}, "dielectric constant κ": {"bar": "missed, with an error in a change of 37% (45% among films), against a bar of 15% and 90% for predicting no change", "least_change_taken_as_resolved": "57%"}, "Tauc gap": {"bar": "missed, with an error in a change of 23%, against a bar of 9% and 39% for predicting no change", "least_change_taken_as_resolved": "26%"}, "mean bond length": {"bar": "missed, with an error in a change of 2.7% among films, against a bar of 2% and 22% for predicting no change", "least_change_taken_as_resolved": "4%"}, "mean coordination number": {"bar": "missed, with an error in a change of 13% (15% among films), against a bar of 10% and 69% for predicting no change", "least_change_taken_as_resolved": "17%"}}}, "atoms_in_the_cell": {"Al": 5, "Hf": 19, "La": 9, "Lu": 2, "O": 62}, "density_g_per_cm3": 7.548, "youngs_modulus_gpa": 102.976, "mean_coordination": 6.0, "mean_bond_length_angstrom": 2.194, "formation_energy_ev_per_atom": -3.649, "static_dielectric_constant": 16.524, "refractive_index": 1.991, "tauc_gap_ev": 5.477, "bulk_modulus_gpa": 99.606, "shear_modulus_gpa": 38.78, "electronic_dielectric_constant": 3.858, "hse06_gap_between_levels_at_gamma_ev": 5.099, "failures": [], "structure_from_the_learned_potential": {"cubic_cell_side_angstrom": 11.068, "positions_angstrom": {"Al": [[7.144, 3.979, 9.357], [5.968, 4.472, 1.126], [9.942, 3.275, 8.628], [1.301, 1.163, 9.451], [3.802, 4.146, 3.14]], "Hf": [[7.846, 5.766, 7.08], [2.559, 7.062, 4.414], [3.804, 6.751, 10.212], [9.536, 8.116, 2.098], [7.724, 1.094, 8.199], [0.048, 2.525, 3.145], [5.922, 1.711, 0.0], [7.502, 6.709, 11.065], [5.522, 1.892, 3.74], [2.213, 4.073, 9.35], [0.776, 9.268, 10.533], [8.832, 2.771, 5.325], [4.338, 10.013, 4.481], [3.145, 8.884, 1.54], [2.63, 1.138, 1.289], [9.725, 4.51, 1.075], [8.021, 9.16, 8.581], [5.029, 8.262, 7.014], [10.277, 6.244, 9.172]], "La": [[6.397, 9.65, 1.381], [6.267, 6.752, 3.969], [10.154, 6.14, 4.841], [0.697, 10.404, 3.85], [2.349, 1.32, 6.372], [9.539, 0.56, 0.675], [4.639, 4.512, 6.828], [1.592, 8.868, 7.141], [8.051, 10.433, 4.625]], "Lu": [[1.495, 5.876, 1.541], [4.207, 10.283, 9.476]], "O": [[6.026, 2.733, 1.871], [3.443, 2.586, 2.373], [7.286, 0.531, 0.576], [3.766, 5.373, 8.781], [9.423, 2.674, 1.765], [4.669, 3.589, 4.58], [5.884, 3.682, 10.532], [7.927, 4.567, 5.362], [4.55, 8.678, 0.042], [6.042, 6.529, 7.344], [3.019, 3.133, 7.729], [3.903, 9.911, 6.592], [4.618, 8.418, 2.919], [8.08, 7.044, 5.44], [1.375, 1.667, 4.343], [4.206, 6.781, 5.524], [2.382, 0.052, 8.574], [3.575, 8.169, 8.607], [10.091, 8.515, 3.943], [7.843, 5.59, 9.397], [7.685, 8.617, 10.516], [2.791, 5.118, 0.036], [8.917, 7.437, 7.986], [0.678, 0.969, 1.847], [8.562, 9.963, 2.306], [5.888, 1.02, 9.093], [1.036, 5.568, 8.844], [10.805, 9.289, 1.092], [0.118, 0.052, 10.087], [6.044, 9.233, 8.454], [5.955, 8.93, 5.249], [10.265, 6.139, 2.458], [5.567, 6.179, 0.042], [0.542, 3.996, 1.787], [0.519, 2.547, 8.644], [2.513, 9.051, 4.747], [9.668, 6.722, 0.068], [5.049, 5.192, 2.449], [10.398, 3.804, 4.542], [2.476, 5.266, 3.39], [2.4, 10.266, 0.14], [8.35, 2.663, 9.531], [8.627, 10.914, 9.381], [4.171, 0.912, 4.89], [2.1, 7.646, 0.093], [1.139, 6.883, 5.716], [10.233, 4.305, 10.219], [4.491, 0.468, 0.404], [0.736, 10.618, 6.117], [2.257, 2.161, 10.586], [1.828, 7.743, 2.608], [9.202, 2.203, 7.191], [5.957, 10.941, 3.351], [6.73, 3.891, 7.675], [9.692, 4.845, 7.669], [7.708, 4.935, 1.131], [9.684, 1.207, 4.147], [7.111, 1.763, 4.939], [3.007, 10.6, 2.668], [0.129, 8.184, 9.011], [7.549, 7.507, 2.006], [7.907, 10.548, 6.975]]}}, "structure_relaxed_by_dft": {"cubic_cell_side_angstrom": 11.041, "positions_angstrom": {"Al": [[7.142, 3.968, 9.339], [5.936, 4.461, 1.103], [9.926, 3.272, 8.596], [1.287, 1.164, 9.427], [3.787, 4.141, 3.119]], "Hf": [[7.841, 5.759, 7.067], [2.572, 7.058, 4.405], [3.782, 6.731, 10.183], [9.506, 8.09, 2.084], [7.694, 1.111, 8.151], [0.035, 2.514, 3.136], [5.894, 1.705, 11.037], [7.48, 6.691, 0.001], [5.505, 1.89, 3.733], [2.225, 4.052, 9.341], [0.776, 9.259, 10.508], [8.797, 2.784, 5.304], [4.343, 9.993, 4.482], [3.129, 8.866, 1.541], [2.626, 1.124, 1.286], [9.689, 4.49, 1.069], [8.035, 9.157, 8.573], [5.033, 8.229, 7.007], [10.25, 6.236, 9.161]], "La": [[6.362, 9.614, 1.374], [6.261, 6.676, 3.991], [10.152, 6.139, 4.838], [0.691, 10.357, 3.828], [2.338, 1.311, 6.356], [9.5, 0.545, 0.681], [4.648, 4.475, 6.82], [1.594, 8.862, 7.122], [8.043, 10.398, 4.61]], "Lu": [[1.456, 5.875, 1.543], [4.214, 10.262, 9.427]], "O": [[6.005, 2.729, 1.858], [3.442, 2.575, 2.366], [7.25, 0.506, 0.545], [3.751, 5.355, 8.753], [9.379, 2.661, 1.761], [4.67, 3.608, 4.56], [5.86, 3.676, 10.486], [7.869, 4.581, 5.309], [4.531, 8.652, 0.036], [6.029, 6.491, 7.325], [3.03, 3.102, 7.716], [3.924, 9.906, 6.597], [4.576, 8.38, 2.93], [8.09, 7.047, 5.431], [1.373, 1.675, 4.33], [4.2, 6.749, 5.528], [2.349, 0.034, 8.554], [3.57, 8.146, 8.577], [10.074, 8.51, 3.927], [7.843, 5.58, 9.372], [7.7, 8.603, 10.513], [2.799, 5.099, 0.052], [8.899, 7.424, 7.963], [0.675, 0.956, 1.851], [8.54, 9.933, 2.291], [5.854, 1.011, 9.058], [1.038, 5.552, 8.872], [10.778, 9.264, 1.09], [0.11, 0.064, 10.076], [6.056, 9.186, 8.444], [5.95, 8.891, 5.242], [10.25, 6.115, 2.451], [5.55, 6.161, 0.016], [0.536, 3.965, 1.761], [0.529, 2.556, 8.626], [2.518, 9.043, 4.765], [9.642, 6.699, 0.088], [5.03, 5.188, 2.424], [10.362, 3.81, 4.521], [2.468, 5.266, 3.382], [2.393, 10.255, 0.146], [8.339, 2.65, 9.507], [8.608, 10.922, 9.356], [4.154, 0.919, 4.878], [2.083, 7.634, 0.092], [1.149, 6.877, 5.71], [10.187, 4.297, 10.185], [4.482, 0.451, 0.421], [0.696, 10.593, 6.096], [2.267, 2.151, 10.555], [1.794, 7.76, 2.621], [9.193, 2.213, 7.163], [5.941, 10.918, 3.342], [6.753, 3.857, 7.649], [9.686, 4.841, 7.634], [7.676, 4.916, 1.125], [9.648, 1.21, 4.131], [7.08, 1.758, 4.954], [3.01, 10.577, 2.671], [0.116, 8.176, 8.989], [7.518, 7.473, 2.018], [7.896, 10.52, 6.957]]}}, "run_times": ["melt and quench on the learned potential PET-MAD-S 1.6 (with VASP's single points, to correct its pressure), 6 runs (97 to 102 atoms): 5,706 to 13,636 s each on 4 vCPUs (AMD EPYC).", "r²SCAN+rVV10 relaxation in VASP, 6 runs (97 to 102 atoms): 1,347 to 7,516 s each on 16 vCPUs (AMD EPYC, Intel Xeon).", "r²SCAN response to a field in VASP, 4 runs (97 to 102 atoms): 2,618 to 8,633 s each on 16 vCPUs (AMD EPYC).", "r²SCAN+rVV10 force constants in VASP, 4 runs (97 to 102 atoms): 905 to 1,651 s each on 16 vCPUs (AMD EPYC, Intel Xeon).", "r²SCAN+rVV10 elastic constants in VASP, 6 runs (97 to 102 atoms): 2,325 to 12,200 s each on 16 vCPUs (AMD EPYC, Intel Xeon).", "HSE06 levels in VASP, 4 runs (97 to 102 atoms): 345 to 532 s each on 16 vCPUs (AMD EPYC, Intel Xeon).", "r²SCAN optical spectrum in VASP, 4 runs (97 to 102 atoms): 825 to 1,436 s each on 16 vCPUs (AMD EPYC, Intel Xeon)."]}